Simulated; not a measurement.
{"formula": "Li4ZrF8", "space_group": "Pnma", "property": "relaxed structure and formation energy", "method": {"name": "r²SCAN", "program": "dft", "known_error": "On oxides and halides in our tests, it missed measured formation enthalpies by 0.07 eV per atom and volumes by 1% on average. Its competing phases and elements may have used any of our builds. Put on one zero, their energies agreed within 0.13 meV per atom in nine of ten, but about one magnetic run in fifty ended in another state."}, "notes": ["The hull is built from a list of measured and predicted phases of these elements, in the same method. Most of those were relaxed by a learned potential and then loosely by DFT, which in a few left the potential's cell as it was.", "In our tests the cohesive energies of 22 transition metals missed by 0.4 eV per atom on average, and a compound carries its elements' errors in proportion.", "A label such as Li1 counts that element's sites, in the structure's order.", "The formation energy is relative to bcc Li, ω-Zr (lower in r²SCAN than its usual form) and F₂ molecules.", "Our list of phases has no other structure of this formula, so none was compared.", "The gap of a halide in r²SCAN is typically 25 to 35% too narrow, by our tests."], "structure": {"cell": {"a": 9.507, "b": 9.574, "c": 5.63}, "sites": [["Li", "8d", 0.1031, 0.0805, 0.1293], ["Li", "8d", 0.13, 0.058, 0.619], ["Zr", "4c", 0.3647, 0.25, 0.8712], ["F", "4c", 0.2101, 0.25, 0.1224], ["F", "4c", 0.2106, 0.25, 0.6209], ["F", "8d", 0.0203, 0.616, 0.1451], ["F", "8d", 0.0224, 0.6204, 0.6041], ["F", "8d", 0.2361, 0.5359, 0.3738]], "relaxed_in": "r²SCAN", "before_relaxation": {"source": "a measured one from the Crystallography Open Database", "space_group": "Pnma", "cell": {"a": 9.581, "b": 9.611, "c": 5.663}, "sites": [["Li", "8d", 0.11, 0.071, 0.097], ["Li", "8d", 0.13, 0.063, 0.588], ["Zr", "4c", 0.3652, 0.25, 0.8718], ["F", "4c", 0.205, 0.25, 0.115], ["F", "4c", 0.213, 0.25, 0.614], ["F", "8d", 0.021, 0.618, 0.158], ["F", "8d", 0.03, 0.621, 0.603], ["F", "8d", 0.237, 0.537, 0.378]]}}, "values": {"formation_energy_eV_per_atom": -3.538, "energy_above_hull_meV_per_atom": 0, "cohesive_energy_eV_per_atom": 5.0, "band_gap_eV": 6.95, "gap_is_direct": true, "least_direct_gap_eV": 6.95, "density_g_per_cm3": 3.51, "volume_Å3_per_atom": 9.85, "magnetic_order": "none", "dimensions_of_bonding": 3, "is_polar": false, "nearest_neighbours_Å": {"Li–F": 1.92, "Zr–F": 2.03}, "neighbours": {"Li1": "6 F at 1.92 to 2.18 Å [LiF₆ octahedron, uneven bonds, angles 74 to 102°]", "Li2": "6 F at 1.93 to 2.03 Å [LiF₆ octahedron, angles 80 to 106°]", "Zr": "8 F at 2.03 to 2.26 Å", "F1 and F2": "2 Li at 1.92 to 1.99 Å and 1 Zr at 2.03 to 2.04 Å", "F3": "3 Li (1 at 1.97, 1 at 2.03 and 1 at 2.04 Å) and 1 Zr at 2.11 Å", "F4": "3 Li (1 at 1.95, 1 at 1.99 and 1 at 2.01 Å) and 1 Zr at 2.10 Å", "F5": "4 Li (2 at 1.93, 1 at 2.14 and 1 at 2.18 Å) and 1 Zr at 2.26 Å"}, "shortest_distances_of_other_pairs_Å": {"Li–Li": 2.78, "Li–Zr": 3.12}, "lowest_mixture_of_other_formulas": [{"formula": "Li2ZrF6", "space_group": "P2_1/c", "share_of_atoms": 0.692, "formation_energy_eV_per_atom": -3.692, "structure_is_from": "the Materials Project"}, {"formula": "LiF", "space_group": "Fm-3m", "share_of_atoms": 0.308, "formation_energy_eV_per_atom": -3.171, "structure_is_from": "the Materials Project"}], "energy_above_that_mixture_meV_per_atom": -6}, "measured": ["Measured at 293 K: a = 9.581 Å, b = 9.611 Å and c = 5.663 Å (Dugat et al., Journal of Solid State Chemistry, 1995; COD 1545514). The relaxed volume is 1.7% smaller. In the measured cell, the relaxed fractional coordinates put every atom within 0.22 Å of its measured place.", "Measured: volume 10.03 Å³/atom (293 K, diffraction)."], "notes_on_the_results": {"notes": ["DFT reaches this structure both by itself and after a learned potential has taken the relaxation's first steps. No distortion of lower symmetry was looked for, except any that an order of spins or orbitals brings, so the crystal may be unstable against one.", "Through its 6 F, Li1 shares edges with 5 Li and 2 Zr, and corners with 3 Li (Li–F–Li 116 to 160°) and 2 Zr. Through its 6 F, Li2 shares edges with 5 Li and 3 Zr, and corners with 3 Li (Li–F–Li 135 to 158°). Through its 8 F, Zr shares edges with 10 Li, and corners with 4 Li.", "The relaxed crystal is itself among the listed phases, one from the Materials Project, and the Materials Project or the COD lists a sample in its space group.", "No moments survive from a start with parallel spins.", "The band gap is direct, at Γ."]}, "run_times": {"relaxation_and_ground_state": ["The learned potential PET-MAD, first guess at the structure, which DFT may not use (52 atoms): 20 s on 4 vCPUs (AMD EPYC).", "r²SCAN single point, 3 runs (52 atoms): from 13 s (16 k-points, spin-polarised) to 14 s (72 k-points) on 16 vCPUs (AMD EPYC), summing to 40 s.", "r²SCAN relaxation, 2 runs (52 atoms, 5 steps): 9 s (12 k-points) and 14 s (16 k-points) on 16 vCPUs (AMD EPYC).", "r²SCAN single point with band energies, 2 runs (52 atoms, 16 k-points): 7 s (bands at 4 k-points) and 17 s (bands at 54 k-points) on 16 vCPUs (AMD EPYC).", "Together these used 25 vCPU-minutes."]}}